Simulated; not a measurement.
{"formula": "K3AsS4", "space_group": "Pnma", "property": "relaxed structure and formation energy", "method": {"name": "r²SCAN+rVV10", "program": "dft", "known_error": "On compounds with a large volume per atom in our tests, it missed measured formation enthalpies by 0.06 eV per atom and volumes by 1.7% on average. Its competing phases and elements may have used one too. Put on one zero, their energies agreed within 0.13 meV per atom in nine of ten, but about one magnetic run in fifty ended in another state."}, "notes": ["A learned potential took the relaxation's first steps, and DFT finished it. No distortion of lower symmetry was looked for, except any that an order of spins or orbitals brings, so the crystal may be unstable against one.", "The hull is built from a list of measured and predicted phases of these elements, in the same method. Most of those were relaxed by a learned potential and then loosely by DFT, which in a few left the potential's cell as it was.", "A label such as K1 counts that element's sites, in the structure's order.", "The formation energy is relative to bcc K, grey As and orthorhombic S₈.", "The relaxed crystal is itself among the listed phases, one from the Materials Project.", "The gap in r²SCAN+rVV10 is typically 20 to 30% too narrow, by our tests."], "values": {"formation_energy_eV_per_atom": -1.057, "energy_above_hull_meV_per_atom": 0, "cohesive_energy_eV_per_atom": 3.32, "band_gap_eV": 2.53, "gap_is_direct": true, "least_direct_gap_eV": 2.53, "density_g_per_cm3": 2.42, "volume_Å3_per_atom": 27.5, "magnetic_order": "none", "dimensions_of_bonding": 3, "is_polar": false, "nearest_neighbours_Å": {"As–S": 2.17, "K–S": 3.09}, "neighbours": {"K1": "7 S (1 at 3.09, 4 at 3.29 and 2 at 3.65 Å) [2 more S at 4.32 Å]", "K2": "7 S at 3.14 to 3.47 Å", "As": "4 S (3 at 2.17 and 1 at 2.18 Å) [AsS₄ tetrahedron]", "S1": "1 As at 2.18 Å and 6 K (2 at 3.29, 2 at 3.30 and 2 at 3.47 Å)", "S2": "1 As at 2.17 Å and 5 K (1 at 3.09, 2 at 3.14 and 2 at 3.20 Å)", "S3": "1 As at 2.17 Å and 5 K at 3.24 to 3.65 Å"}, "shortest_distances_of_other_pairs_Å": {"K–As": 3.7, "K–K": 3.75}, "lowest_mixture_of_other_formulas": [{"formula": "K4As2S5", "space_group": "P2_1/c", "share_of_atoms": 0.688, "formation_energy_eV_per_atom": -1.014, "structure_is_by_analogy": true}, {"formula": "K2S3", "space_group": "Cmc2_1", "share_of_atoms": 0.312, "formation_energy_eV_per_atom": -0.972, "structure_is_from": "the Materials Project"}], "energy_above_that_mixture_meV_per_atom": -55}, "structure": {"cell": {"a": 9.045, "b": 10.523, "c": 9.244}, "sites": [["K", "4c", 0.1406, 0.25, 0.0842], ["K", "8d", 0.0554, 0.5435, 0.299], ["As", "4c", 0.2198, 0.25, 0.5209], ["S", "4c", 0.0043, 0.25, 0.4142], ["S", "4c", 0.1896, 0.25, 0.7536], ["S", "8d", 0.161, 0.5793, 0.9617]], "relaxed_in": "r²SCAN+rVV10", "before_relaxation": {"source": "a calculated one from the Materials Project", "space_group": "Pna2_1", "cell": {"a": 9.256, "b": 9.522, "c": 10.815}, "sites": [["K", "4a", 0.0554, 0.2008, 0], ["K", "4a", 0.0581, 0.2035, 0.4093], ["K", "4a", 0.139, 0.4192, 0.6977], ["As", "4a", 0.2209, 0.9813, 0.7063], ["S", "4a", 0.0093, 0.0876, 0.7052], ["S", "4a", 0.1601, 0.5423, 0.0388], ["S", "4a", 0.1612, 0.5357, 0.3753], ["S", "4a", 0.1902, 0.7531, 0.7033]]}}, "notes_on_the_results": {"notes": ["The crystal's relaxation began in space group Pna2_1 with 32 atoms in the primitive cell, and ended within 0.03 Å of the higher symmetry of space group Pnma.", "An estimate puts this formula's other structure higher. It rests on a stored DFT result in the DFT code's r²SCAN, shifted by a fit to the scale of the DFT code's r²SCAN+rVV10. Only the shift depends on a structure that a learned potential relaxed. The nearest is in space group Cmc2_1, and is estimated to lie about 15 meV per atom higher.", "No moments survive from a start with parallel spins.", "The band gap is direct, at Γ."]}, "run_times": {"relaxation_and_ground_state": ["The learned potential PET-MAD, first guess at the structure, which DFT may not use (32 atoms): 12 s on 4 vCPUs (Intel Xeon).", "r²SCAN+rVV10 single point, 2 runs (32 atoms): 16 s (54 k-points) and 32 s (3×3×3 k-mesh, spin-polarised) on 16 vCPUs (AMD EPYC).", "r²SCAN+rVV10 relaxation (32 atoms, 3×3×3 k-mesh, 7 steps): 41 s on 16 vCPUs (AMD EPYC).", "r²SCAN+rVV10 single point with band energies, 2 runs (32 atoms, 3×3×3 k-mesh): 12 s (bands at 4 k-points) and 33 s (bands at 47 k-points) on 16 vCPUs (AMD EPYC).", "Together these used 37 vCPU-minutes."]}}